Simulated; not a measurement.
{"formula": "CaCuGa2", "space_group": "Cmcm", "property": "relaxed structure and formation energy", "method": {"name": "r²SCAN", "program": "dft", "known_error": "On alloys and other crystals with few anions or none in our tests, it missed measured formation enthalpies by 0.05 eV per atom and volumes by 1.5% on average. Its competing phases and elements may have used any of our builds. Put on one zero, their energies agreed within 0.13 meV per atom in nine of ten, but about one magnetic run in fifty ended in another state."}, "notes": ["A learned potential took the relaxation's first steps, and DFT finished it. No distortion of lower symmetry was looked for, except any that an order of spins or orbitals brings, so the crystal may be unstable against one.", "The hull is built from a list of measured and predicted phases of these elements, in the same method. Most of those were relaxed by a learned potential and then loosely by DFT, which in a few left the potential's cell as it was.", "In our tests the cohesive energies of 22 transition metals missed by 0.4 eV per atom on average, and a compound carries its elements' errors in proportion.", "The states at the Fermi level are averaged over about 0.1 eV.", "The formation energy is relative to fcc Ca, fcc Cu and α-Ga.", "Our list of phases has no other structure of this formula, so none was compared."], "structure": {"cell": {"a": 4.117, "b": 10.513, "c": 6.831}, "sites": [["Ca", "4c", 0, 0.0632, 0.25], ["Cu", "4c", 0, 0.7826, 0.25], ["Ga", "8f", 0, 0.3471, 0.0582]], "relaxed_in": "r²SCAN", "before_relaxation": {"source": "a calculated one from the Alexandria database", "space_group": "Cmcm", "cell": {"a": 4.228, "b": 10.396, "c": 6.863}, "sites": [["Ca", "4c", 0, 0.069, 0.25], ["Cu", "4c", 0, 0.7854, 0.25], ["Ga", "8f", 0, 0.3543, 0.0563]]}}, "values": {"formation_energy_eV_per_atom": -0.43, "energy_above_hull_meV_per_atom": 21, "cohesive_energy_eV_per_atom": 3.34, "band_gap_eV": 0.0, "states_at_fermi_level_per_eV_per_atom": 0.28, "unenhanced_sommerfeld_coefficient_mJ_per_K2_per_mol_of_atoms": 0.66, "density_g_per_cm3": 5.46, "volume_Å3_per_atom": 18.48, "magnetic_order": "none", "dimensions_of_bonding": 3, "is_polar": false, "nearest_neighbours_Å": {"Cu–Ga": 2.51, "Ca–Cu": 2.95}, "neighbours": {"Ca": "3 Cu (1 at 2.95 and 2 at 3.09 Å), 10 Ga (4 at 3.09, 2 at 3.26 and 4 at 3.33 Å) and 2 Ca at 3.66 Å", "Cu": "6 Ga (2 at 2.51 and 4 at 2.53 Å) and 3 Ca (1 at 2.95 and 2 at 3.09 Å)", "Ga": "3 Cu (1 at 2.51 and 2 at 2.53 Å), 4 Ga (1 at 2.62, 2 at 3.01 and 1 at 3.31 Å) and 5 Ca (2 at 3.09, 1 at 3.26 and 2 at 3.33 Å)"}, "lowest_mixture_of_other_formulas": [{"formula": "CaGa2", "space_group": "P6_3/mmc", "share_of_atoms": 0.75, "formation_energy_eV_per_atom": -0.601, "structure_is_from": "the Materials Project"}, {"formula": "Cu", "share_of_atoms": 0.25}], "energy_above_that_mixture_meV_per_atom": 21}, "notes_on_the_results": {"notes": ["The relaxed crystal is itself among the listed phases, one built by analogy.", "No moments survive from a start with parallel spins."]}, "run_times": {"relaxation_and_ground_state": ["The learned potential PET-MAD, first guess at the structure, which DFT may not use (8 atoms): 18 s on 4 vCPUs (AMD EPYC).", "r²SCAN single point, 4 runs (8 atoms): from 9 s (72 k-points, spin-polarised) to 22 s (600 k-points) on 4 vCPUs (AMD EPYC), summing to 59 s.", "r²SCAN relaxation (8 atoms, 300 k-points, 7 steps): 14 s on 16 vCPUs (AMD EPYC).", "r²SCAN single point with band energies (8 atoms, 288 k-points, bands at 261 k-points): 10 s on 16 vCPUs (AMD EPYC).", "Together these used 12 vCPU-minutes."]}}